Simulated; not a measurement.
{"series": "Ions by the loss of Cl from SiMeClₙ, in the gas", "what_changes": "the number of Cl ligands, n", "about": "These values are gathered from the members' own records, and the series may have further members that aren't given here. A pair of members is compared in the methods that have both. The methods disagree on it if two put it in opposite orders, each by more than any stated margin, and it's otherwise too close to tell if one is within that margin. Signs are counted likewise. A percentage is null where the mean size is within the margin. Agreement between methods doesn't show that they're right.", "quantities": [{"quantity": "the threshold at 0 K of dissociative attachment, with the electron on what is lost, in eV", "methods_and_checks": ["A threshold is the least energy that an electron has to bring for the parts at rest, with no barrier or resonance calculated, and a negative one means that the step gives out energy. Single points in PySCF, in a triple-zeta basis with diffuse functions (quadruple zeta for CCSD(T)), on ωB97X-D3(BJ) structures, with a shared spin–orbit shift and, unless the value is vertical, zero-point energy. A member may never have been made. Each ion has the lowest form that any start reached. Other isomers weren't searched for, and may lie lower. Thresholds of attachment aren't checked against measurements."], "members": [{"member": "e⁻ + SiMeCl → SiMe + Cl⁻", "ωB97M-V": 1.05, "PBE0-D3(BJ)": 0.97, "r²SCAN-D4": 0.94, "B2GP-PLYP-D3(BJ)": 0.97, "CCSD(T)": 0.98}, {"member": "e⁻ + SiMeCl2 → SiMeCl + Cl⁻", "ωB97M-V": -0.34, "PBE0-D3(BJ)": 0.01, "r²SCAN-D4": 0.11, "B2GP-PLYP-D3(BJ)": -0.14, "CCSD(T)": -0.23}, {"member": "e⁻ + SiMeCl3 → SiMeCl2 + Cl⁻", "ωB97M-V": 1.29, "PBE0-D3(BJ)": 1.17, "r²SCAN-D4": 1.11, "B2GP-PLYP-D3(BJ)": 1.22, "CCSD(T)": 1.28}], "agreement": {"margin": 0.05, "all methods": {"on_each_member's_sign": {"agree": 2, "disagree": 1}, "on_each_pair's_order": {"agree": 3, "disagree": 0}}, "PBE0-D3(BJ) against ωB97M-V": {"on_each_member's_sign": {"agree": 2, "disagree": 0, "too_close_to_tell": 1}, "on_each_pair's_order": {"agree": 3, "disagree": 0}, "mean_difference": 0.05, "mean_absolute_difference_as_percent_of_the_mean_size": 20.5, "mean_absolute_difference_in_changes_between_members_as_percent_of_their_mean_size": 28.8}, "r²SCAN-D4 against ωB97M-V": {"on_each_member's_sign": {"agree": 2, "disagree": 1}, "on_each_pair's_order": {"agree": 3, "disagree": 0}, "mean_difference": 0.0533, "mean_absolute_difference_as_percent_of_the_mean_size": 27.6, "mean_absolute_difference_in_changes_between_members_as_percent_of_their_mean_size": 38.7}, "B2GP-PLYP-D3(BJ) against ωB97M-V": {"on_each_member's_sign": {"agree": 3, "disagree": 0}, "on_each_pair's_order": {"agree": 3, "disagree": 0}, "mean_difference": 0.0167, "mean_absolute_difference_as_percent_of_the_mean_size": 13.1, "mean_absolute_difference_in_changes_between_members_as_percent_of_their_mean_size": 17.2}, "CCSD(T) against ωB97M-V": {"on_each_member's_sign": {"agree": 3, "disagree": 0}, "on_each_pair's_order": {"agree": 3, "disagree": 0}, "mean_difference": 0.01, "mean_absolute_difference_as_percent_of_the_mean_size": 7.1, "mean_absolute_difference_in_changes_between_members_as_percent_of_their_mean_size": 11.0}}}, {"quantity": "the threshold at 0 K of dissociative ionisation, in eV", "methods_and_checks": ["A threshold is the least energy that an electron has to bring for the parts at rest, with no barrier or resonance calculated, and a negative one means that the step gives out energy. Single points in PySCF, in a triple-zeta basis with diffuse functions (quadruple zeta for CCSD(T)), on ωB97X-D3(BJ) structures, with a shared spin–orbit shift and, unless the value is vertical, zero-point energy. A member may never have been made. Each ion has the lowest form that any start reached. Other isomers weren't searched for, and may lie lower. The check that follows covers only the members that are marked as within it. On 16 measured thresholds of dissociative ionisation (of halomethanes, three hydrides and three carbonyls), ωB97M-V is off by a mean of 0.25 eV (2.1%), which passes the limit of 3% that was set beforehand, as do its trends."], "members": [{"member": "e⁻ + SiMeCl → SiMe⁺ + Cl + 2 e⁻", "ωB97M-V": 11.43, "PBE0-D3(BJ)": 11.59, "r²SCAN-D4": 11.68, "B2GP-PLYP-D3(BJ)": 11.43, "CCSD(T)": 11.51}, {"member": "e⁻ + SiMeCl2 → SiMeCl⁺ + Cl + 2 e⁻", "ωB97M-V": 11.81, "PBE0-D3(BJ)": 11.93, "r²SCAN-D4": 11.97, "B2GP-PLYP-D3(BJ)": 11.83, "CCSD(T)": 11.92}, {"member": "e⁻ + SiMeCl3 → SiMeCl2⁺ + Cl + 2 e⁻", "ωB97M-V": 12.01, "PBE0-D3(BJ)": 12.01, "r²SCAN-D4": 12.04, "B2GP-PLYP-D3(BJ)": 11.96, "CCSD(T)": 12.06}], "agreement": {"margin": 0.05, "all methods": {"on_each_member's_sign": {"agree": 3, "disagree": 0}, "on_each_pair's_order": {"agree": 3, "disagree": 0}}, "PBE0-D3(BJ) against ωB97M-V": {"on_each_member's_sign": {"agree": 3, "disagree": 0}, "on_each_pair's_order": {"agree": 3, "disagree": 0}, "mean_difference": 0.0933, "mean_absolute_difference_as_percent_of_the_mean_size": 0.8, "mean_absolute_difference_in_changes_between_members_as_percent_of_their_mean_size": 27.6}, "r²SCAN-D4 against ωB97M-V": {"on_each_member's_sign": {"agree": 3, "disagree": 0}, "on_each_pair's_order": {"agree": 3, "disagree": 0}, "mean_difference": 0.147, "mean_absolute_difference_as_percent_of_the_mean_size": 1.2, "mean_absolute_difference_in_changes_between_members_as_percent_of_their_mean_size": 37.9}, "B2GP-PLYP-D3(BJ) against ωB97M-V": {"on_each_member's_sign": {"agree": 3, "disagree": 0}, "on_each_pair's_order": {"agree": 3, "disagree": 0}, "mean_difference": -0.01, "mean_absolute_difference_as_percent_of_the_mean_size": 0.2, "mean_absolute_difference_in_changes_between_members_as_percent_of_their_mean_size": 12.1}, "CCSD(T) against ωB97M-V": {"on_each_member's_sign": {"agree": 3, "disagree": 0}, "on_each_pair's_order": {"agree": 3, "disagree": 0}, "mean_difference": 0.08, "mean_absolute_difference_as_percent_of_the_mean_size": 0.7, "mean_absolute_difference_in_changes_between_members_as_percent_of_their_mean_size": 10.3}}}, {"quantity": "the threshold at 0 K of dissociative attachment, with the electron on what remains, in eV", "methods_and_checks": ["A threshold is the least energy that an electron has to bring for the parts at rest, with no barrier or resonance calculated, and a negative one means that the step gives out energy. Single points in PySCF, in a triple-zeta basis with diffuse functions (quadruple zeta for CCSD(T)), on ωB97X-D3(BJ) structures, with a shared spin–orbit shift and, unless the value is vertical, zero-point energy. A member may never have been made. Each ion has the lowest form that any start reached. Other isomers weren't searched for, and may lie lower. Thresholds of attachment aren't checked against measurements."], "members": [{"member": "e⁻ + SiMeCl → SiMe⁻ + Cl", "ωB97M-V": 3.94, "PBE0-D3(BJ)": 3.59, "r²SCAN-D4": 3.51, "B2GP-PLYP-D3(BJ)": 3.73, "CCSD(T)": 3.66}, {"member": "e⁻ + SiMeCl2 → SiMeCl⁻ + Cl", "ωB97M-V": 2.53, "PBE0-D3(BJ)": 2.59, "r²SCAN-D4": 2.66, "B2GP-PLYP-D3(BJ)": 2.56, "CCSD(T)": 2.46}, {"member": "e⁻ + SiMeCl3 → SiMeCl2⁻ + Cl", "ωB97M-V": 2.59, "PBE0-D3(BJ)": 2.64, "r²SCAN-D4": 2.71, "B2GP-PLYP-D3(BJ)": 2.61, "CCSD(T)": 2.58}], "agreement": {"margin": 0.05, "all methods": {"on_each_member's_sign": {"agree": 3, "disagree": 0}, "on_each_pair's_order": {"agree": 2, "disagree": 0, "too_close_to_tell": 1}}, "PBE0-D3(BJ) against ωB97M-V": {"on_each_member's_sign": {"agree": 3, "disagree": 0}, "on_each_pair's_order": {"agree": 2, "disagree": 0, "too_close_to_tell": 1}, "mean_difference": -0.08, "mean_absolute_difference_as_percent_of_the_mean_size": 5.1, "mean_absolute_difference_in_changes_between_members_as_percent_of_their_mean_size": 29.1}, "r²SCAN-D4 against ωB97M-V": {"on_each_member's_sign": {"agree": 3, "disagree": 0}, "on_each_pair's_order": {"agree": 2, "disagree": 0, "too_close_to_tell": 1}, "mean_difference": -0.06, "mean_absolute_difference_as_percent_of_the_mean_size": 7.5, "mean_absolute_difference_in_changes_between_members_as_percent_of_their_mean_size": 39.7}, "B2GP-PLYP-D3(BJ) against ωB97M-V": {"on_each_member's_sign": {"agree": 3, "disagree": 0}, "on_each_pair's_order": {"agree": 2, "disagree": 0, "too_close_to_tell": 1}, "mean_difference": -0.0533, "mean_absolute_difference_as_percent_of_the_mean_size": 2.9, "mean_absolute_difference_in_changes_between_members_as_percent_of_their_mean_size": 17.0}, "CCSD(T) against ωB97M-V": {"on_each_member's_sign": {"agree": 3, "disagree": 0}, "on_each_pair's_order": {"agree": 3, "disagree": 0}, "mean_difference": -0.12, "mean_absolute_difference_as_percent_of_the_mean_size": 4.0, "mean_absolute_difference_in_changes_between_members_as_percent_of_their_mean_size": 19.1}}}]}